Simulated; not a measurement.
{"formula": "Cu4Zn2Ge", "space_group": "Cmmm", "property": "plasma frequency and Fermi velocity", "method": {"name": "r²SCAN", "program": "The DFT code and BoltzTraP2 26.3.1", "known_error": "In our tests on 28 metals, its plasma frequencies missed the measured ones by 13% in the median and were mostly too high, most of all in the magnets Fe and FeSn, at 1.7 and 2.6 times the measured."}, "notes": ["BoltzTraP2 interpolated the bands from 2333 irreducible k-points. The sums over the Fermi surface are at 300 K, without spin–orbit coupling. The plasma frequency is Drude's, unscreened. All electrons are taken to have one mean free path λ, which isn't calculated. Correlations that make electrons heavier are left out."], "values": {"plasma_frequency_eV": 7.03, "rms_fermi_velocity_1e5_m_per_s": 9.1, "resistivity_times_mean_free_path_1e-16_ohm_m2": 9.76, "lowest_plasma_frequency_eV": 6.86, "highest_plasma_frequency_eV": 7.13, "resistivity_times_mean_free_path_along_best_axis_1e-16_ohm_m2": 9.13, "resistivity_times_mean_free_path_along_worst_axis_1e-16_ohm_m2": 10.2}, "structure": {"cell": {"a": 8.273, "b": 8.463, "c": 2.677}, "sites": [["Cu", "4e", 0.25, 0.25, 0], ["Cu", "4h", 0.2571, 0, 0.5], ["Zn", "4j", 0, 0.3201, 0.5], ["Ge", "2a", 0, 0, 0]], "relaxed_in": "r²SCAN", "starting_structure": "a calculated one from the Alexandria database"}, "ground_state": {"method": "r²SCAN", "program": "dft", "energy_above_hull_meV_per_atom": 132, "magnetic_order": "none"}, "notes_on_the_results": {"notes": ["The plasma frequency is 7.13 eV along a, 7.09 along c and 6.86 along b, with a root mean square of 7.03. On their own k-mesh, these sums have 0.31 states per eV and atom at the Fermi level.", "The resistivity times λ is 9.13 × 10⁻¹⁶ Ω m² along c, 10.0 along a and 10.2 along b, with a harmonic mean of 9.76."]}, "run_times": {"this_property": ["r²SCAN single point with band energies (7 atoms, 450 k-points, bands at 139 k-points): 21 s on 4 vCPUs (Intel Xeon).", "r²SCAN single point with band energies, 7 runs (7 atoms, 450 k-points): from 5 s (bands at 369 k-points) to 19 s (bands at 1,166 k-points) on 16 vCPUs, summing to 71 s.", "BoltzTraP2, band interpolation and Boltzmann transport, 4 runs (7 atoms, 4 bands): from 15 s (369 irreducible k-points) to 63 s (2,333 irreducible k-points) on 4 vCPUs (AMD EPYC), summing to 1.9 min.", "Together these used 28 vCPU-minutes."]}}